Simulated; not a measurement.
{"formula": "Sc6C2PS3", "space_group": "C2/m", "property": "plasma frequency and Fermi velocity", "method": {"name": "r²SCAN", "program": "The DFT code and BoltzTraP2 26.3.1", "known_error": "In our tests on 28 metals, its plasma frequencies missed the measured ones by 13% in the median and were mostly too high, most of all in the magnets Fe and FeSn, at 1.7 and 2.6 times the measured."}, "notes": ["BoltzTraP2 interpolated the bands from 336 irreducible k-points. The sums over the Fermi surface are at 300 K, without spin–orbit coupling. The plasma frequency is Drude's, unscreened. All electrons are taken to have one mean free path λ, which isn't calculated. Correlations that make electrons heavier are left out."], "values": {"plasma_frequency_eV": 3.17, "rms_fermi_velocity_1e5_m_per_s": 5.83, "resistivity_times_mean_free_path_1e-16_ohm_m2": 29.3, "lowest_plasma_frequency_eV": 2.89, "highest_plasma_frequency_eV": 3.39, "resistivity_times_mean_free_path_along_best_axis_1e-16_ohm_m2": 26.0, "resistivity_times_mean_free_path_along_worst_axis_1e-16_ohm_m2": 33.8}, "structure": {"cell": {"a": 6.156, "b": 10.652, "c": 6.308, "beta": 109.08}, "sites": [["Sc", "4i", 0.2865, 0, 0.785], ["Sc", "8j", 0.2482, 0.3205, 0.7833], ["C", "4g", 0, 0.333, 0], ["P", "2a", 0, 0, 0], ["S", "2d", 0, 0.5, 0.5], ["S", "4h", 0, 0.1616, 0.5]], "relaxed_in": "r²SCAN", "starting_structure": "a calculated one from the Alexandria database"}, "ground_state": {"method": "r²SCAN", "program": "dft", "energy_above_hull_meV_per_atom": 16, "magnetic_order": "none"}, "notes_on_the_results": {"notes": ["The plasma frequency is 3.39 eV at 5° from the normal to the bc plane, 3.20 along b and 2.89 at 5° from c, with a root mean square of 3.17. On their own k-mesh, these sums have 0.18 states per eV and atom at the Fermi level.", "The resistivity times λ is 26.0 × 10⁻¹⁶ Ω m² normal to the bc plane, 29.3 along b and 33.8 along c, with a harmonic mean of 29.3."]}, "run_times": {"this_property": ["r²SCAN single point with band energies, 3 runs (12 atoms, 240 k-points): from 13 s (bands at 129 k-points) to 17 s (bands at 336 k-points) on 16 vCPUs (AMD EPYC), summing to 44 s.", "BoltzTraP2, band interpolation and Boltzmann transport, 2 runs (12 atoms, 3 bands): 3 s (129 irreducible k-points) and 3 s (336 irreducible k-points) on 4 vCPUs (AMD EPYC).", "Together these used 12 vCPU-minutes."]}}